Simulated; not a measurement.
{"material": "amorphous Al₀.₆Mg₀.₄O₁.₃ on SiGe", "family": "amorphous insulators on silicon, germanium and other cubic channels", "design": {"channel": "SiGe", "host": "Al", "guest": "Mg", "share": 0.4, "nitrogen": 0}, "what": "one cell of amorphous Al₀.₆Mg₀.₄O₁.₃", "formula": "Al34Mg23O74", "method": "Quenched from the melt with the learned potential PET-MAD, which also gave the vibrations, and relaxed with its cell in r²SCAN (our DFT code). The gap with vibrations is from one snapshot, so its difference from the gap at rest is noisy. A gap is at Γ. It passes over one filled level for every 20 anions, and up to as many empty ones that are spread over fewer than ten atoms. The optical permittivity is from r²SCAN in VASP.", "check_against_measurements": {"summary": "This method failed its check, against internal photoemission from one group on 12 channels and photoemission from seven groups on silicon. Between channels, a change in the insulator's conduction edge over the channel's valence edge was 0.68 eV off (root mean square), where 0.5 was allowed and predicting no change gives 0.70. A change of insulator was 0.69 eV off for electrons, against 0.64, and 0.87 for holes, against 0.92. Without silica, both were about twice as far off as predicting no change. Against internal photoemission, the conduction edges of insulators other than silica lay 0.5 eV too low on silicon, on average, and 0.5 eV too high on germanium. Barriers for holes were 0.7 eV too high on average, and Al₂O₃'s and HfO₂'s on silicon 0.9 to 2.3 eV too high. Nine of the alloy channels weren't compared, SiGe among them. The channel's gap, which the barrier for electrons subtracts, is unchecked, as are the density, the permittivity and the bonds.", "properties": {}}, "caveats": ["By our own rule, a cell is partly crystallised if its cations' strongest Bragg peak is over half a perfect crystal's. Glassy ones have 0.15 to 0.4 of it, and some lie between.", "The hybrid's gaps of these glasses can miss those of real films by about 2 eV either way. Silica's is 9.9 eV against a measured 8.9 (Afanas'ev and Stesmans, 2000)."], "quench_ps": 14.7, "partly_crystallised": false, "density_g_cm3": 2.858, "optical_permittivity_zz": 2.663, "gap_ev": {"r2scan": 3.952, "hse06": 5.003, "dielectric_dependent_pbe0": 6.977, "dielectric_dependent_pbe0_with_vibrations": 6.869}, "cations": {"Al": {"anions_around": 4.235, "median_bond_angstrom": 1.775}, "Mg": {"anions_around": 4.652, "median_bond_angstrom": 2.043}}, "largest_force_left_ev_angstrom": 0.072, "structure_from_learned_potential": {"lattice_angstrom": [[11.576, 0.0, 0.0], [0.0, 11.576, 0.0], [0.0, 0.0, 11.576]], "sites_fractional": [["Al", 0.5921, 0.0109, 0.2968], ["Al", 0.667, 0.939, 0.8026], ["Mg", 0.6864, 0.6563, 0.8029], ["O", 0.7503, 0.2764, 0.2597], ["O", 0.3162, 0.2203, 0.4081], ["Al", 0.8389, 0.3267, 0.1445], ["Al", 0.8594, 0.5509, 0.9792], ["Al", 0.1998, 0.5913, 0.3668], ["Mg", 0.4823, 0.26, 0.36], ["O", 0.4996, 0.0942, 0.3803], ["O", 0.9474, 0.5377, 0.625], ["Al", 0.6011, 0.2968, 0.602], ["O", 0.6944, 0.4759, 0.9431], ["O", 0.5869, 0.5681, 0.1367], ["O", 0.6634, 0.0539, 0.9044], ["O", 0.5848, 0.8045, 0.0793], ["O", 0.0918, 0.9551, 0.1281], ["O", 0.0614, 0.9252, 0.495], ["Mg", 0.2778, 0.683, 0.1277], ["O", 0.8541, 0.633, 0.8429], ["Al", 0.9267, 0.5787, 0.482], ["O", 0.3283, 0.4571, 0.8058], ["Mg", 0.0644, 0.4878, 0.1464], ["O", 0.7293, 0.2713, 0.7834], ["O", 0.5231, 0.8764, 0.2765], ["Al", 0.8061, 0.1352, 0.2825], ["O", 0.4148, 0.6887, 0.2265], ["O", 0.8284, 0.4788, 0.1353], ["O", 0.4515, 0.7977, 0.5151], ["Mg", 0.1186, 0.8136, 0.7509], ["O", 0.1021, 0.6328, 0.7771], ["Mg", 0.8364, 0.0837, 0.9905], ["O", 0.246, 0.6121, 0.9794], ["Al", 0.4356, 0.3094, 0.0649], ["O", 0.9879, 0.3251, 0.1838], ["Mg", 0.7785, 0.8374, 0.3657], ["Mg", 0.8012, 0.7996, 0.6098], ["Mg", 0.4426, 0.8962, 0.1032], ["O", 0.5454, 0.9079, 0.7142], ["O", 0.4258, 0.4518, 0.0112], ["Al", 0.5605, 0.7336, 0.214], ["Al", 0.174, 0.2539, 0.0618], ["O", 0.5057, 0.3552, 0.4946], ["O", 0.6257, 0.0672, 0.1621], ["Mg", 0.8548, 0.2406, 0.6694], ["Al", 0.5802, 0.099, 0.0261], ["O", 0.1851, 0.1834, 0.1948], ["O", 0.5476, 0.2426, 0.9875], ["O", 0.9125, 0.1962, 0.3861], ["Al", 0.0195, 0.3269, 0.8776], ["Al", 0.2706, 0.4638, 0.9552], ["Al", 0.3434, 0.1001, 0.9234], ["O", 0.289, 0.8416, 0.0778], ["Al", 0.3523, 0.0721, 0.4145], ["Mg", 0.3796, 0.8144, 0.3534], ["Al", 0.9401, 0.9412, 0.1672], ["O", 0.7316, 0.0292, 0.3616], ["Al", 0.0045, 0.0747, 0.4706], ["O", 0.5315, 0.5971, 0.848], ["O", 0.3166, 0.4831, 0.3791], ["Al", 0.3291, 0.7269, 0.5665], ["O", 0.8483, 0.8946, 0.049], ["O", 0.7738, 0.9498, 0.696], ["Al", 0.0404, 0.2283, 0.2915], ["O", 0.7153, 0.8149, 0.8762], ["O", 0.2334, 0.3499, 0.6164], ["Al", 0.5579, 0.5276, 0.9856], ["O", 0.3989, 0.1488, 0.7895], ["Al", 0.179, 0.9732, 0.5861], ["Al", 0.1743, 0.9043, 0.0077], ["O", 0.061, 0.0741, 0.3254], ["Al", 0.5759, 0.815, 0.5934], ["Al", 0.4548, 0.5138, 0.7461], ["O", 0.4469, 0.0282, 0.0053], ["O", 0.582, 0.1454, 0.6358], ["O", 0.742, 0.2895, 0.5491], ["Mg", 0.0737, 0.1008, 0.8401], ["O", 0.2647, 0.7128, 0.4298], ["O", 0.6812, 0.8765, 0.5035], ["O", 0.4342, 0.3369, 0.2159], ["O", 0.3262, 0.0193, 0.5534], ["Al", 0.7244, 0.8064, 0.0278], ["O", 0.5389, 0.561, 0.3982], ["O", 0.2095, 0.3981, 0.0972], ["O", 0.005, 0.5879, 0.0211], ["O", 0.2929, 0.976, 0.3098], ["O", 0.2136, 0.0231, 0.9207], ["O", 0.698, 0.6995, 0.2827], ["Mg", 0.6902, 0.6135, 0.4473], ["Al", 0.1951, 0.2629, 0.4998], ["O", 0.9976, 0.2419, 0.7567], ["O", 0.944, 0.7986, 0.7143], ["Mg", 0.4577, 0.5183, 0.2504], ["Mg", 0.578, 0.2028, 0.8119], ["Mg", 0.45, 0.0405, 0.664], ["O", 0.0893, 0.9824, 0.7141], ["O", 0.0639, 0.2133, 0.971], ["O", 0.0874, 0.8044, 0.9258], ["Mg", 0.3522, 0.3027, 0.7257], ["Mg", 0.7181, 0.0464, 0.5489], ["O", 0.8838, 0.083, 0.1646], ["O", 0.3955, 0.58, 0.6117], ["O", 0.1205, 0.3245, 0.3802], ["O", 0.1304, 0.1317, 0.5395], ["O", 0.2403, 0.822, 0.6422], ["Mg", 0.909, 0.8378, 0.8938], ["O", 0.6634, 0.693, 0.6359], ["Mg", 0.0194, 0.7865, 0.4098], ["Mg", 0.8088, 0.3396, 0.4087], ["O", 0.8169, 0.5041, 0.4109], ["Al", 0.7633, 0.3436, 0.9078], ["Al", 0.7366, 0.5906, 0.1766], ["O", 0.9253, 0.0105, 0.8587], ["O", 0.9246, 0.8549, 0.286], ["Mg", 0.2646, 0.3386, 0.279], ["O", 0.0607, 0.6137, 0.4249], ["O", 0.1374, 0.4193, 0.8795], ["Al", 0.9548, 0.6383, 0.732], ["O", 0.7923, 0.2479, 0.0223], ["Al", 0.1725, 0.0332, 0.2363], ["Al", 0.4347, 0.4925, 0.4824], ["Al", 0.1088, 0.647, 0.932], ["O", 0.9002, 0.4128, 0.9106], ["O", 0.8961, 0.0795, 0.5851], ["Al", 0.9291, 0.9816, 0.7049], ["O", 0.5176, 0.3722, 0.7155], ["O", 0.862, 0.7216, 0.4754], ["O", 0.1702, 0.5978, 0.2213], ["O", 0.3157, 0.2315, 0.0003], ["O", 0.7813, 0.6701, 0.055], ["Mg", 0.1715, 0.4725, 0.7203]]}, "structure_after_r2scan": {"lattice_angstrom": [[11.631, 0.098, -0.115], [0.098, 11.371, -0.196], [-0.115, -0.196, 11.694]], "sites_fractional": [["Al", 0.5902, 0.0102, 0.2961], ["Al", 0.6681, 0.9391, 0.8016], ["Mg", 0.6863, 0.6531, 0.8], ["O", 0.752, 0.2787, 0.2602], ["O", 0.3151, 0.2199, 0.4102], ["Al", 0.8411, 0.3266, 0.1487], ["Al", 0.8628, 0.5548, 0.9783], ["Al", 0.1996, 0.5918, 0.3685], ["Mg", 0.4785, 0.2589, 0.3607], ["O", 0.499, 0.0921, 0.3842], ["O", 0.9403, 0.5379, 0.6208], ["Al", 0.5973, 0.2935, 0.6037], ["O", 0.695, 0.4781, 0.9411], ["O", 0.5893, 0.5684, 0.1345], ["O", 0.6654, 0.0545, 0.9069], ["O", 0.5851, 0.8039, 0.0774], ["O", 0.0892, 0.9547, 0.1272], ["O", 0.0665, 0.9236, 0.4901], ["Mg", 0.2737, 0.6862, 0.1313], ["O", 0.8577, 0.6366, 0.8436], ["Al", 0.9276, 0.5792, 0.4794], ["O", 0.3291, 0.4602, 0.8079], ["Mg", 0.063, 0.4929, 0.148], ["O", 0.7305, 0.2677, 0.7852], ["O", 0.5221, 0.8746, 0.2749], ["Al", 0.8048, 0.1346, 0.2847], ["O", 0.4154, 0.6854, 0.2238], ["O", 0.835, 0.4808, 0.1341], ["O", 0.4531, 0.7985, 0.5146], ["Mg", 0.1204, 0.8136, 0.7506], ["O", 0.1001, 0.63, 0.7768], ["Mg", 0.8381, 0.0832, 0.9903], ["O", 0.244, 0.6143, 0.9818], ["Al", 0.4353, 0.3103, 0.0662], ["O", 0.9892, 0.3245, 0.189], ["Mg", 0.7795, 0.8388, 0.3641], ["Mg", 0.8018, 0.7992, 0.6063], ["Mg", 0.4431, 0.8993, 0.1009], ["O", 0.5468, 0.9056, 0.7142], ["O", 0.4258, 0.4545, 0.0142], ["Al", 0.5601, 0.731, 0.2079], ["Al", 0.1761, 0.2531, 0.0642], ["O", 0.5056, 0.3553, 0.4966], ["O", 0.6151, 0.0672, 0.1633], ["Mg", 0.8538, 0.2381, 0.6712], ["Al", 0.5795, 0.0984, 0.0252], ["O", 0.1919, 0.181, 0.1934], ["O", 0.5476, 0.2442, 0.9889], ["O", 0.9114, 0.1958, 0.3902], ["Al", 0.0219, 0.3277, 0.8776], ["Al", 0.2711, 0.4633, 0.9568], ["Al", 0.3428, 0.0983, 0.9204], ["O", 0.289, 0.8463, 0.0809], ["Al", 0.3528, 0.0697, 0.4173], ["Mg", 0.3821, 0.811, 0.353], ["Al", 0.94, 0.9398, 0.1658], ["O", 0.7306, 0.0281, 0.3588], ["Al", 0.0055, 0.0731, 0.4701], ["O", 0.5309, 0.5989, 0.8488], ["O", 0.3163, 0.4821, 0.3796], ["Al", 0.3325, 0.7308, 0.5666], ["O", 0.8474, 0.8965, 0.0455], ["O", 0.7726, 0.9521, 0.6975], ["Al", 0.0362, 0.2305, 0.2978], ["O", 0.7141, 0.8143, 0.8747], ["O", 0.2354, 0.3509, 0.6179], ["Al", 0.5574, 0.5282, 0.9835], ["O", 0.3968, 0.147, 0.7904], ["Al", 0.1786, 0.974, 0.5869], ["Al", 0.1737, 0.906, 0.0081], ["O", 0.0652, 0.077, 0.3263], ["Al", 0.5789, 0.8137, 0.5913], ["Al", 0.4518, 0.5154, 0.7467], ["O", 0.4489, 0.0255, 0.9978], ["O", 0.5775, 0.1426, 0.6371], ["O", 0.7371, 0.2817, 0.5509], ["Mg", 0.0732, 0.0988, 0.8417], ["O", 0.2666, 0.7147, 0.4311], ["O", 0.6803, 0.8756, 0.5023], ["O", 0.4327, 0.3345, 0.2168], ["O", 0.3241, 0.0193, 0.5531], ["Al", 0.7227, 0.8089, 0.0248], ["O", 0.5384, 0.5589, 0.3966], ["O", 0.208, 0.4014, 0.0987], ["O", 0.0068, 0.5919, 0.0213], ["O", 0.2932, 0.9724, 0.3114], ["O", 0.2136, 0.0215, 0.9209], ["O", 0.6975, 0.6995, 0.2814], ["Mg", 0.6894, 0.6145, 0.4415], ["Al", 0.1946, 0.2634, 0.5006], ["O", 0.9969, 0.2388, 0.7577], ["O", 0.9437, 0.7985, 0.7121], ["Mg", 0.4591, 0.516, 0.2483], ["Mg", 0.5786, 0.2052, 0.8138], ["Mg", 0.4482, 0.0365, 0.6645], ["O", 0.0876, 0.9824, 0.7118], ["O", 0.0651, 0.216, 0.9719], ["O", 0.0872, 0.8059, 0.9238], ["Mg", 0.353, 0.3012, 0.7262], ["Mg", 0.7156, 0.0478, 0.5496], ["O", 0.8819, 0.0843, 0.1669], ["O", 0.3983, 0.5821, 0.612], ["O", 0.1199, 0.3272, 0.3838], ["O", 0.1284, 0.1346, 0.5421], ["O", 0.2434, 0.8243, 0.6465], ["Mg", 0.9069, 0.8359, 0.8911], ["O", 0.6682, 0.6905, 0.6326], ["Mg", 0.0195, 0.7848, 0.4038], ["Mg", 0.8026, 0.3382, 0.4153], ["O", 0.8169, 0.5031, 0.409], ["Al", 0.7669, 0.3438, 0.909], ["Al", 0.7389, 0.5922, 0.1725], ["O", 0.9265, 0.0097, 0.8591], ["O", 0.9228, 0.8557, 0.2828], ["Mg", 0.2622, 0.3348, 0.2816], ["O", 0.0624, 0.6099, 0.4278], ["O", 0.1401, 0.4181, 0.8781], ["Al", 0.9534, 0.6375, 0.7309], ["O", 0.7953, 0.2505, 0.0228], ["Al", 0.1742, 0.0321, 0.2365], ["Al", 0.4364, 0.4949, 0.4806], ["Al", 0.1074, 0.6467, 0.9313], ["O", 0.9013, 0.4141, 0.9087], ["O", 0.8958, 0.0722, 0.5821], ["Al", 0.9284, 0.9802, 0.7055], ["O", 0.5164, 0.3703, 0.718], ["O", 0.8657, 0.7256, 0.4705], ["O", 0.1665, 0.6069, 0.2256], ["O", 0.3157, 0.2331, 0.9993], ["O", 0.7814, 0.6721, 0.0549], ["Mg", 0.173, 0.4719, 0.7234]]}, "run_times": ["r²SCAN and HSE06 on the channel's crystal in our DFT code (8 atoms): 40 s on 16 vCPUs (AMD EPYC).", "melt, quench and vibrations of the glass with PET-MAD, 6 runs (131 atoms): 1,795 to 3,274 s each on 4 vCPUs (AMD EPYC, Intel Xeon).", "r²SCAN relaxation of the glass in our DFT code, 6 runs (131 atoms): 74 to 202 s each on 16 vCPUs (AMD EPYC, Intel Xeon).", "levels of the glass in our DFT code, once with HSE06 and twice with dielectric-dependent PBE0, 6 runs (131 atoms): 227 to 406 s each on 16 vCPUs (AMD EPYC).", "melt and quench of the insulator on the channel with PET-MAD, 10 runs (249 atoms): 573 to 1,415 s each on 16 vCPUs (AMD EPYC, Intel Xeon).", "r²SCAN relaxation of the stack in our DFT code, 10 runs (249 atoms): 131 to 467 s each on 16 vCPUs (AMD EPYC, Intel Xeon)."]}